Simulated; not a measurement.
{"formula": "Mg2SiSe4", "space_group": "Pnma", "property": "point defect", "of": {"defect": "interstitial H"}, "method": {"name": "HSE06 supercell at one k-point, with the atoms held where r²SCAN left them after a search in PBEsol, and corrected for its size", "program": "VASP 6.6.1, with our DFT code for the band gap and the permittivities, and pydefect 0.10.1 for the correction", "known_error": "Hydrogen's levels were 0.09 eV from measured ones on average in eight semiconductors, though in wide gaps it came out deep where a shallow state is also seen."}, "notes": ["Charges from +1 to −3 were calculated, in a supercell of 56 atoms whose images lie 10.0 Å apart. There, at one mean-value k-point, away from Γ, VASP relaxed 17 defect structures with PBEsol, and then, with r²SCAN, the best at each charge that the defect held. A relaxation stops, often at its first step in the second functional, once it is predicted to gain under 4 meV more in the first or 8 meV in the second, and that gain is counted. One that runs out of steps may have up to 50 meV left. The size correction (after Kumagai and Oba) uses a static permittivity of 9.4 to 10.7 by axis.", "VASP then ran HSE06 on six of the defect's structures and on the perfect cell, with the atoms held. Those are the states that were stable in r²SCAN or might become so, and the hybrid hasn't tested any other charge. The valence-band top is the perfect cell's highest level, moved by r²SCAN's step from its k-point to the true top, and the gap of 3.1 eV is HSE06's by our DFT code.", "Only its likeliest places were calculated, so a lower one may have been missed. Only the nearest neighbours are listed, so longer bonds may be left out.", "The remaining notes are on the crystal's structure and ground state.", "The gap in r²SCAN is typically 20 to 30% too narrow, by our tests."], "caution": "Some of these results are doubtful; see the notes after them.", "structure": {"cell": {"a": 13.405, "b": 7.831, "c": 6.254}, "sites": [["Mg", "4a", 0, 0, 0], ["Mg", "4c", 0.2318, 0.25, 0.4939], ["Si", "4c", 0.4111, 0.25, 0.9045], ["Se", "4c", 0.0677, 0.25, 0.7431], ["Se", "4c", 0.4076, 0.25, 0.2646], ["Se", "8d", 0.1673, 0.5212, 0.2491]], "relaxed_in": "r²SCAN", "starting_structure": "a calculated one from the Materials Project"}, "values": {"host_band_gap_eV": 3.07, "stable_charges": [1, -1], "transition_levels": [{"charges": "+1/-1", "above_valence_band_eV": 1.67, "below_conduction_band_eV": 1.4}]}, "ground_state": {"method": "r²SCAN", "program": "our DFT code", "energy_above_hull_meV_per_atom": 0, "magnetic_order": "none"}, "notes_on_the_results": {"notes": ["As the Fermi level rises through the gap, the defect's charge goes from +1 to −1. (+1/−1) lies 1.67 eV above the valence-band top and 1.40 eV below the conduction-band bottom. It takes more than one electron at once (negative U), and there the charge 0 lies 0.68 eV higher.", "Counting from the valence-band top, the study from r²SCAN's energies, in the same gap, has (+1/−1) at 1.62 eV.", "At a charge of +1, it has 1 Se at 1.51 Å. At a charge of −1, it has 1 Si at 1.48 Å, and one Si atom has moved 0.8 Å towards it.", "HSE06 often makes so wide a gap too narrow, by a few tenths of an eV or, in the widest, by over 2 eV, so levels may lie further from one edge or both than is given, and one just inside the true gap may be missed."]}, "run_times": {"this_property": ["Our DFT code, r²SCAN single point (28 atoms, 18 k-points): 23 s on 4 vCPUs (AMD EPYC).", "Our DFT code, HSE06 single point (28 atoms, 18 k-points): 1.9 min on 32 vCPUs (AMD EPYC).", "Our DFT code, r²SCAN single point with band energies (28 atoms, 32 k-points, bands at 4 k-points): 14 s on 16 vCPUs (AMD EPYC).", "Our DFT code, r²SCAN DFPT Γ-point phonons, permittivity and Born charges with their ground state (28 atoms, 24 k-points, further k-points of its own for the field's response): 3.7 min on 16 vCPUs (AMD EPYC).", "pydefect, finite-size charge corrections, 30 runs: 1 to 4 s each on 4 vCPUs, summing to 75 s.", "Its runs, timed or not, include those on the perfect crystal, and the semilocal search for the defect's structures."]}}